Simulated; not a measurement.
{"material": "amorphous Zr₈₆Ba₁₄ oxide", "nominal_atomic_percent": {"Ba": 4.9, "O": 65.03, "Zr": 30.07}, "how_its_cells_were_made": "The learned potential PET-MAD-S 1.6 cooled 6 melts of about 100 atoms (starting temperature 3800 to 4300 K) at 84 to 250 K/ps, with its pressure corrected to DFT's, to 45% of their starting temperature, and then to 300 K in a few ps. VASP, in r²SCAN+rVV10 without spin, then relaxed each glass's atoms and volume at 0 K. Springs kept the hot anions from pairing. So fast a quench leaves more disorder than a real glass has, and the composition may really crystallise or unmix.", "cell": "Number 5 of 6. One cell's values scatter about the glass's.", "atoms_in_the_cell": {"Ba": 5, "O": 65, "Zr": 30}, "structure": {"method": "A learned potential's quench, last relaxed in r²SCAN+rVV10 by our DFT code.", "cubic_cell_side_angstrom": 11.029, "positions_angstrom": {"Ba": [[9.11, 0.13, 2.97], [6.62, 1.34, 7.2], [9.91, 7.15, 10.55], [5.36, 8.94, 8.95], [2.86, 7.22, 0.74]], "O": [[7.63, 5.46, 0.43], [5.16, 9.23, 2.7], [3.11, 0.14, 3.54], [0.62, 6.22, 8.53], [5.6, 7.49, 0.2], [1.15, 10.81, 6.54], [10.73, 3.74, 4.14], [8.13, 8.83, 9.35], [1.77, 7.93, 6.77], [8.14, 1.76, 10.91], [5.7, 4.3, 6.95], [1.88, 8.25, 3.37], [0.9, 0.36, 9.05], [9.06, 11.02, 8.23], [8.58, 7.15, 6.75], [3.89, 9.41, 5.44], [5.68, 4.17, 3.63], [1.75, 2.81, 9.34], [10.05, 7.98, 4.86], [3.73, 1.66, 6.8], [1.93, 0.97, 0.44], [2.94, 7.96, 9.22], [10.52, 8.77, 1.83], [1.79, 1.95, 4.8], [9.4, 5.97, 3.16], [7.62, 8.99, 3.73], [6.17, 0.71, 1.78], [0.17, 2.83, 6.69], [6.67, 3.69, 9.77], [9.42, 1.16, 5.69], [0.74, 8.93, 10.3], [5.86, 0.55, 4.62], [1.15, 6.18, 4.97], [0.61, 6.17, 1.63], [7.89, 2.74, 3.81], [9.09, 3.73, 1.59], [6.86, 9.75, 6.63], [7.9, 9.57, 0.84], [4.38, 0.59, 11.0], [3.91, 6.22, 3.73], [3.97, 2.29, 2.48], [6.1, 7.42, 5.24], [10.76, 4.11, 10.69], [6.53, 6.33, 8.71], [6.92, 6.6, 2.8], [7.54, 5.21, 5.23], [3.58, 4.05, 5.32], [6.6, 0.26, 9.62], [1.93, 4.0, 3.02], [4.58, 2.35, 9.17], [2.83, 9.65, 1.06], [0.33, 2.5, 1.63], [6.41, 3.25, 1.42], [10.07, 2.38, 8.99], [10.58, 8.72, 7.71], [3.93, 6.49, 6.47], [10.19, 5.05, 6.57], [3.99, 5.18, 9.07], [8.18, 3.3, 7.08], [10.26, 0.24, 0.19], [2.01, 4.47, 7.29], [3.27, 10.48, 8.44], [0.6, 0.13, 2.73], [4.3, 5.05, 0.86], [9.12, 5.03, 8.98]], "Zr": [[0.07, 4.16, 8.39], [3.92, 3.58, 7.58], [9.23, 3.14, 5.4], [2.88, 7.6, 4.95], [7.74, 5.24, 7.48], [10.89, 4.38, 2.19], [6.02, 2.05, 3.24], [0.3, 2.01, 10.65], [5.31, 5.47, 5.27], [1.5, 3.99, 5.27], [8.6, 9.12, 7.53], [4.17, 10.83, 1.87], [7.53, 4.67, 2.45], [3.88, 4.41, 2.65], [1.49, 9.39, 8.47], [6.02, 1.87, 10.83], [6.65, 8.29, 1.73], [8.44, 10.78, 10.29], [8.13, 7.1, 4.55], [2.68, 6.4, 8.08], [2.99, 1.08, 9.56], [10.86, 6.97, 6.54], [10.68, 0.99, 7.39], [5.77, 5.49, 10.36], [2.84, 0.32, 5.63], [8.6, 3.75, 10.59], [0.82, 10.12, 0.97], [1.83, 1.73, 2.81], [0.08, 7.45, 3.15], [5.9, 9.49, 4.84]]}}, "density": {"method": "The volume that VASP's r²SCAN+rVV10 gave after the learned potential's quench.", "known_error": "It was 4% from the measured density (root mean square) in 45 oxide glasses and dense films.", "g_per_cm3": 5.52}, "thermal_conductivity": {"method": "Calculated by the harmonic theory of Allen and Feldman, in r²SCAN+rVV10 without spin, by our plane-wave PAW DFT code. That relaxed the cell's atoms again at its volume, to 0.003 eV/Å, and found its force constants by perturbation theory, at 500 eV and Γ. They were interpolated to 4×4×4 wavevectors, with the long-ranged forces of the Born charges. A mode's diffusivity sums its couplings to the others by the heat flux, and we gave that sum's delta function a Gaussian's standard deviation of 1.1 meV, which is four spacings of the lower half of the modes. The modes have Bose–Einstein statistics, and the structure is frozen at every temperature. Anharmonicity, the long free paths of sound waves, any electrons' heat and a film's interfaces are left out.", "known_error": "It usually reads low, and it failed its check on films. For about 55 bulk oxide glasses at room temperature, it gave a median 0.8 of the measured value, and 0.65 to 1.1 for eight in ten. About a quarter of those were measured as diffusivities, which we multiplied by our own heat capacities. For 19 oxide and nitride films the median was 0.8 too, but that range was 0.5 to 1.6, and it predicted the changes between one laboratory's films no better than assuming none. In–Zn and In–Ga–Zn oxides read 0.45 to 0.75, and no oxide of Hf or Zr could be checked. Other temperatures are nearly unchecked, and the cold values can be much lower still, as Si₃N₄'s was at 100 K.", "at_300_k_w_per_m_k": 0.889, "along_x_y_and_z_at_300_k_w_per_m_k": [0.942, 0.919, 0.807], "by_temperature_w_per_m_k": {"100 K": 0.438, "150 K": 0.617, "200 K": 0.743, "250 K": 0.83, "300 K": 0.889, "400 K": 0.961, "500 K": 1.0, "600 K": 1.02}}, "dielectric_response": {"method": "Perturbation theory in r²SCAN+rVV10 by our DFT code, on a shifted 2×2×2 mesh, with the ions' part from the harmonic modes at Γ. One soft mode can dominate that part in a cell.", "known_error": "These weren't themselves checked against measurements. In 356 oxide cells both constants were a median 2% above those of a method in VASP, whose static constant erred by about 25% against measured oxides. That one was 1.6 to 1.8 times too high for five of nine films with much La or Zr, and only 0.4 to 0.6 of the four highest measured constants, those of Nb₂O₅, SrTa₂O₆, LaLuO₃ and a bismuth borate.", "electronic_dielectric_constant": 4.48, "static_dielectric_constant": 22.3, "mean_born_charges_e": {"Ba": 2.87, "O": -2.55, "Zr": 5.05}}, "notes_on_the_results": {"remarks": ["1 of the 6 melts showed Bragg peaks at first, and ended amorphous only when cooled again, faster."]}, "run_times": ["r²SCAN+rVV10 relaxation, perturbation theory with a field and Allen–Feldman sums in our DFT code (100 atoms): 508 s on 16 vCPUs (AMD EPYC)."]}